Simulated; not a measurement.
{"formula": "K2AgMnBr6", "space_group": "C2/m", "property": "band gap", "method": {"name": "HSE06, without phonons or spin–orbit coupling", "program": "dft", "known_error": "In our tests HSE06 and r²SCAN disagreed on which magnets are half-metals, as on Co₂MnSi and Co₂FeSi, and we have no test of one spin's gap against measurement."}, "notes": ["HSE06 exaggerates a metal's splitting of the spins, and can make a half-metal of one that really has no such gap, or no moments.", "The calculation keeps the crystal's symmetry, so it could miss a gap that needs orbitals or charges to order, or atoms to pair.", "The remaining notes are on the crystal's structure and ground state.", "r²SCAN+U+rVV10 can choose the wrong magnetic order, or give one to a crystal that really has none."], "caution": "The crystal's structure or ground state is in some doubt; see the notes after the results.", "structure": {"cell": {"a": 12.665, "b": 7.382, "c": 7.596, "beta": 125.13}, "sites": [["K", "4i", 0.2466, 0, 0.7401], ["Ag", "2a", 0, 0, 0], ["Mn", "2d", 0, 0.5, 0.5], ["Br", "4i", 0.2519, 0, 0.1733], ["Br", "8j", 0.0422, 0.2559, 0.3036]], "relaxed_in": "r²SCAN+U+rVV10 (U = 1.7 eV on Mn)", "starting_structure": "a calculated one from the Open Quantum Materials Database"}, "values": {"band_gap_eV": 0.0, "gap_of_one_spin_eV": 4.25, "sizes_of_the_largest_moments_within_atomic_spheres_μB": {"Mn": 4.29, "Ag": 0.15}}, "ground_state": {"method": "r²SCAN+U+rVV10", "program": "dft", "energy_above_hull_meV_per_atom": 25, "band_gap_eV": 0.0, "magnetic_order": "ferromagnetic"}, "notes_on_the_results": {"notes": ["It is a half-metal in HSE06: the minority spin has a gap of 4.25 eV, with the Fermi level about 0.8 eV above the gap's lower edge.", "In r²SCAN+U+rVV10 it is a half-metal too.", "The remaining notes are on the crystal's structure and ground state.", "The crystal comes out as a metal with its U, which suits insulators: a U favours moments, and an order of charges or orbitals that would open a gap can be missed."]}, "run_times": {"this_property": ["HSE06 single point with band energies (10 atoms, 60 k-points, bands at 7 k-points, spin-polarised): 2.0 min on 16 vCPUs (Intel Xeon).", "HSE06 single point with band energies (10 atoms, 60 k-points, bands at 7 k-points, spin-polarised): 53 s on 32 vCPUs (Intel Xeon).", "PBEsol+U single point, 2 runs (10 atoms, 2×2×2 k-mesh, spin-polarised): 9 to 18 s each on 4 vCPUs (Intel Xeon).", "PBEsol+U search for the lowest filling of the orbitals (10 atoms, 2×2×2 k-mesh, spin-polarised, light settings): 8 s on 4 vCPUs (Intel Xeon).", "Together these used 63 vCPU-minutes."]}}